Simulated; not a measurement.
{"formula": "Li8CeSe6", "space_group": "R-3", "property": "Bader charges", "method": {"name": "r²SCAN, with Bader's analysis of the density", "program": "our DFT code", "known_error": "In our tests on over 100 crystals, our DFT code's and VASP's mean charges of an element differed by 0.01 e in the median, and by about 0.3 e at most, in perchlorates, where our DFT code's match a calculation with all the electrons."}, "notes": ["A Bader charge is not an oxidation state: in a salt it's usually smaller, and in an alloy it also counts how the atoms share the space.", "Our own script averages the atoms' charges, and gives any maximum of the density on a bond between two like atoms of a non-metal or metalloid to those atoms.", "The remaining notes are on the crystal's structure and ground state.", "r²SCAN leaves the 4f electron of trivalent Ce at the Fermi level, which can make an insulator a metal. A partly filled 4f shell has several states in r²SCAN, and a calculation can end in one that is up to 0.1 eV per atom above the lowest.", "The gap in r²SCAN is typically 20 to 30% too narrow, by our tests."], "caution": "The crystal's structure or ground state is in some doubt; see the notes after the results.", "structure": {"cell": {"a": 7.187, "c": 20.203}, "sites": [["Li", "6c", 0, 0, 0.3364], ["Li", "18f", 0.0067, 0.3477, 0.8769], ["Ce", "3a", 0, 0, 0], ["Se", "18f", 0.0045, 0.3277, 0.081]], "relaxed_in": "r²SCAN", "starting_structure": "a calculated one, made by putting other elements into a structure from the Materials Project or the Crystallography Open Database and relaxing it with the learned potential PET-OMat"}, "values": {"mean_charges_e": {"Li": 0.89, "Ce": 1.87, "Se": -1.49}, "mean_basin_volumes_Å3": {"Li": 3.8, "Ce": 19.2, "Se": 41.9}}, "ground_state": {"method": "r²SCAN", "program": "our DFT code", "energy_above_hull_meV_per_atom": 20, "magnetic_order": "none"}, "notes_on_the_results": {"notes": ["The remaining notes are on the crystal's structure and ground state.", "Its Ce comes out tetravalent, with no moment, which is doubtful in a compound without N, O, F or Cl: in our tests Ce was trivalent in all 30 such compounds that had a gap and a measured structure, though most of their formulas ask for that. So the real crystal, if it exists, may have moments on Ce, and then a narrower gap or none, whatever the method's usual error."]}, "run_times": {"this_property": ["Our DFT code, r²SCAN single point with Bader charges (15 atoms, 162 k-points): 31 s on 4 vCPUs (Intel Xeon)."]}}